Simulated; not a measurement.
{"formula": "La5MgRe3O16", "space_group": "P-1", "property": "a calculation that gave no result", "of": {"calculation": "magnetocrystalline anisotropy", "settings": {"functional": "r2SCAN", "self-consistent": false}}, "method": {"name": "magnetocrystalline anisotropy, for the crystal as relaxed in r²SCAN", "program": "dft"}, "notes": ["The remaining notes are on the crystal's structure and ground state.", "The magnetic orders were compared without spin–orbit coupling, which is strong on Re, and can change which is lowest.", "r²SCAN can choose the wrong magnetic order, or give one to a crystal that really has none."], "caution": "The crystal's structure or ground state is in some doubt; see the notes after the results.", "structure": {"cell": {"a": 5.637, "b": 5.638, "c": 10.17, "alpha": 93.47, "beta": 93.28, "gamma": 90.87}, "sites": [["La", "1a", 0, 0, 0], ["La", "2i", 0.0325, 0.5066, 0.7036], ["La", "2i", 0.4857, 0.9738, 0.3036], ["Mg", "1h", 0.5, 0.5, 0.5], ["Re", "1b", 0, 0, 0.5], ["Re", "2i", 0.4447, 0.4439, 0.105], ["O", "2i", 0.0726, 0.0742, 0.6847], ["O", "2i", 0.1917, 0.28, 0.4639], ["O", "2i", 0.2249, 0.2207, 0.1749], ["O", "2i", 0.2289, 0.6956, 0.1341], ["O", "2i", 0.2961, 0.8002, 0.499], ["O", "2i", 0.2975, 0.7647, 0.8655], ["O", "2i", 0.3099, 0.3051, 0.935], ["O", "2i", 0.4581, 0.4577, 0.6987]], "relaxed_in": "r²SCAN", "starting_structure": "a measured one from the Crystallography Open Database"}, "ground_state": {"method": "r²SCAN", "program": "dft", "energy_above_hull_meV_per_atom": 9, "magnetic_order": "antiferromagnetic"}, "notes_on_the_results": {"notes": ["The anisotropy is not settled, since second variation couldn't be solved, and self-consistent runs alone aren't made for an order of so low a symmetry. The finest k-mesh has 36 points, with a smearing of 0.05 eV.", "The remaining notes are on the crystal's structure and ground state.", "Without a U, the gap in r²SCAN of a compound with moments on an open d shell can be several times too narrow."]}, "run_times": {"this_calculation": ["r²SCAN single point with force-theorem magnetic anisotropy, stopped by an error (50 atoms, 36 k-points, spin-polarised): 5.5 min on 16 vCPUs (AMD EPYC).", "r²SCAN single point (50 atoms, 36 k-points, spin-polarised): 2.4 min on 16 vCPUs (AMD EPYC).", "pymatgen, Ewald sums of magnetic dipoles: 1 s on 4 vCPUs (AMD EPYC).", "Together these used 2.1 vCPU-hours."]}}